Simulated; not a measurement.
{"formula": "Ce2NiS4", "space_group": "P2_1/m", "property": "magnetic ground state among collinear orders", "method": {"name": "r²SCAN", "program": "dft", "known_error": "On compounds of Ce, Yb and the actinides in our tests, it told rightly whether a magnet has a net moment or is an antiferromagnet in 29 of 41, and gave moments to 30 of 43 that have no magnetic order. Its competing phases and elements may have used any of our builds. Put on one zero, their energies agreed within 0.13 meV per atom in nine of ten, but about one magnetic run in fifty ended in another state."}, "notes": ["The moments are spins alone, and a site's is that within a sphere whose radius is about 0.4 of its atom's shortest bond.", "A label such as Ce1 counts that element's sites, in the structure's order.", "The polarisation is averaged over about 0.1 eV.", "Moments that are too large can reverse the polarisation's sign, as they do in iron.", "r²SCAN leaves the 4f electron of trivalent Ce at the Fermi level, which can make an insulator a metal. A partly filled 4f shell has several states in r²SCAN, and a calculation can end in one that is up to 0.1 eV per atom above the lowest.", "In our tests r²SCAN made most magnetic metals' net moments too large, a few by over half. A weak moment can be several times too large, and even a large one may not be real.", "Without a U, r²SCAN can turn an insulating sulfide or selenide with moments into a metal, as r²SCAN did GaV₄S₈ in our tests, though most such metals had no gap in HSE06 either.", "The moment on Ce is the spin alone, without the orbital moment, which opposes the spin and is usually larger."], "values": {"magnetic_order": "ferrimagnetic", "kind_of_order_is_decided_in_this_method": false, "net_moment_μB_per_formula_unit": 1.16, "magnetisation_T": 0.093, "site_moments_μB": {"Ce1": 0.88, "Ce2": 0.78, "Ni": -0.45, "S1": -0.05, "S2": -0.04}, "spin_polarisation_at_fermi_level_percent": 81, "list_of_orders": null}, "structure": {"cell": {"a": 6.586, "b": 5.767, "c": 7.991, "beta": 107.23}, "sites": [["Ce", "2e", 0.2293, 0.25, 0.4315], ["Ce", "2e", 0.2477, 0.25, 0.9387], ["Ni", "2e", 0.7431, 0.25, 0.8157], ["S", "2e", 0.9198, 0.25, 0.0974], ["S", "2e", 0.9274, 0.25, 0.6184], ["S", "4f", 0.4928, 0.5068, 0.7438]], "relaxed_in": "r²SCAN", "starting_structure": "a calculated one from the Alexandria database"}, "ground_state": {"method": "r²SCAN", "program": "dft", "energy_above_hull_meV_per_atom": 62}, "notes_on_the_results": {"notes": ["The magnetic order is undecided, since the lowest states are too close to rank with confidence. One of them has opposed spins and no net moment, and the values are for another. Spins are opposed in all of the Ce2–Ni pairs at 3.17 Å and in all at 3.48 Å.", "This is the lowest state found from 44 collinear starts. With the two compared states relaxed and with the full k-points, the lowest of the other orders doesn't lie lower. Some spins of a parallel start turned over by themselves, so there is no relaxed parallel state to compare with."]}}